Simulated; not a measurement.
{"formula": "Ag2SnTeS2", "space_group": "Imm2", "property": "lattice thermal conductivity", "of": {"temperature_K": 600}, "method": {"name": "the phonons' Boltzmann equation by relaxation times, with three-phonon and isotope scattering, and wave-like tunnelling between branches, on forces from r²SCAN+rVV10", "program": "The DFT code and phono3py 4.13, with our own scripts for the force constants", "known_error": "In our tests near 300 K, some in PBEsol, crystals that were too anharmonic for this method or had imaginary modes came out at 0.3 to 4 times the measured value."}, "notes": ["Te and S are ordered here on sites with like surroundings, over which a real sample may mix them at random. The conductivity is the ordered model's. Scattering by disorder is left out, so the disordered alloy's may be several times lower, above all where it mixes unlike masses.", "Wavevectors q are in the reciprocal axes of the conventional cell.", "The values leave out spin–orbit coupling.", "The remaining notes are on the crystal's structure and ground state.", "r²SCAN+rVV10 puts Cu's and Ag's filled d levels too high, so such a compound's gap is typically 0.6 to 1.1 eV too narrow, and can close."], "caution": "Some of these results are doubtful; see the notes after them.", "values": {"conductivity_W_per_m_K": null}, "structure": {"cell": {"a": 4.295, "b": 12.346, "c": 6.053}, "sites": [["Ag", "4d", 0, 0.3155, 0], ["Sn", "2a", 0, 0, 0.0825], ["Te", "2b", 0, 0.5, 0.284], ["S", "4d", 0, 0.1661, 0.286]], "relaxed_in": "r²SCAN+rVV10", "starting_structure": "a calculated one, made by putting other elements into a structure from the Materials Project or the Crystallography Open Database and relaxing it with the learned potential PET-OMat"}, "ground_state": {"method": "r²SCAN+rVV10", "program": "dft", "energy_above_hull_meV_per_atom": 67, "magnetic_order": "none"}, "notes_on_the_results": {"notes": ["The conductivity isn't settled, since the fitted force constants give imaginary phonons, among them one of 10i cm⁻¹ at q = (1/2, 0, 0) (in the Brillouin zone of Imm2), with 75% of its kinetic energy on Ag and 20% on Te, so the crystal may be unstable at 0 K in this method, though the error from the fit or the k-points can be as large in a soft mode.", "With the imaginary modes simply left out, phono3py gives 0.29 W/(m K) at 600 K, as a mean over directions, with principal values from 0.23 to 0.35. That is by relaxation times and tunnelling, and without four-phonon scattering. It may be far off, and counts as no value. In our test in DFT, five real crystals with modes of up to 110i cm⁻¹ came out at 0.3 to 1.9 times their measured conductivities.", "Its harmonic spectrum, by frozen waves, leaves it unsettled whether any mode is imaginary. The lowest came out at 3i cm⁻¹ at q = (1/2, 1/2, 0)."]}, "run_times": {"this_property": ["Drawing of randomly displaced supercells: 1 s on 4 vCPUs (AMD EPYC).", "r²SCAN+rVV10 single point, 248 runs: from 8 s (18 atoms, 32 k-points) to 49 s (30 atoms, 60 k-points) on 16 vCPUs (AMD EPYC), summing to 83 min.", "r²SCAN DFPT permittivity and Born charges with their ground state (6 atoms, 243 k-points, further k-points of its own for the field's response): 52 s on 16 vCPUs (AMD EPYC).", "phono3py, harmonic phonons, after a fit of force constants to given forces (6 atoms, 2,210 q-points): 42 s on 16 vCPUs (AMD EPYC).", "phono3py, phonon Boltzmann transport by relaxation times with three-phonon scattering, after a fit of force constants to given forces (6 atoms, 2,210 q-points): 3.3 min on 16 vCPUs (AMD EPYC).", "Together these used 24 vCPU-hours."]}}